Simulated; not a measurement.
{"formula": "Ni2VGa", "space_group": "Fm-3m", "property": "relaxed structure and ground state", "method": {"name": "r²SCAN0", "program": "dft", "in_general": "The crystal is relaxed with density functional theory in a plane-wave PAW code, using r²SCAN0, a hybrid of r²SCAN with a quarter of exact exchange, with spin. DFT starts from a learned potential's guess (PET-MAD or PET-OMat) where that lies near the starting structure, and from the starting structure too where the guess goes far. A few collinear magnetic orders are tried wherever a moment survives, and the relaxation keeps the starting symmetry unless such an order lowers it. All this is at 0 K, for perfectly ordered crystals, without zero-point energy, spin–orbit coupling, a Hubbard U or long-range dispersion forces. Here r²SCAN relaxes each crystal first and searches its magnetic orders. r²SCAN0 then relaxes it again on a coarser k-mesh, and its energy is corrected to the usual mesh by the change that r²SCAN shows between the two. In HSE06, where we tested it, that leaves an error of about 2 meV per atom in an insulator, and up to 20 in a metal. Where both functionals give a crystal no moments and a gap of over 0.15 eV, and r²SCAN shows that the coarser mesh displaces its structure, that is corrected in the same way.", "caveats": ["Elemental Ni's magnetic order and energy are in doubt, since its d orbitals have several states. In our tests in HSE06, a ferromagnet of lower symmetry lay 0.05 eV per atom below the cubic one that was compared.", "In a magnetic alloy or element, r²SCAN0 has several states of the d orbitals, and one of lower symmetry may lie below this one. In our tests in HSE06 one did in four of eight such metals, by 0.04 to 0.21 eV per atom."]}, "notes": ["r²SCAN0 began from r²SCAN's result, and ran on a coarser k-mesh. Its energy is corrected to the usual mesh by the change that r²SCAN shows between the two, which in a metal leaves it uncertain by 5 to 20 meV per atom.", "Elemental Ni's magnetic order and energy are in doubt, since its d orbitals have several states. In our tests in HSE06, a ferromagnet of lower symmetry lay 0.05 eV per atom below the cubic one that was compared."], "caution": "Some of these results are doubtful; see the notes after them.", "values": {"volume_Å3_per_atom": 12.58, "density_g_per_cm3": 7.86, "formation_energy_eV_per_atom": -0.472, "band_gap_eV": 0.0, "magnetic_order": "ferromagnetic", "net_spin_moment_μB_per_formula_unit": 4.0, "largest_atomic_spin_moment_μB": 1.94}, "structure": {"cell": {"a": 5.86}, "sites": [["Ni", "8c", 0.25, 0.25, 0.25], ["V", "4a", 0, 0, 0], ["Ga", "4b", 0.5, 0.5, 0.5]], "relaxed_in": "r²SCAN0", "starting_structure": "a measured one from the Crystallography Open Database", "before_relaxation": {"space_group": "Fm-3m", "cell": {"a": 5.806}, "sites": [["Ni", "8c", 0.25, 0.25, 0.25], ["V", "4a", 0, 0, 0], ["Ga", "4b", 0.5, 0.5, 0.5]]}}, "measured": ["Measured at an unlisted temperature: a = 5.806 Å (Dopovidi Akademii Nauk Ukrains'koi RSR, page 1329, 1962; COD 1522462). The relaxed volume is 2.8% larger."], "notes_on_the_results": {"notes": ["Relaxed Ni₂VGa: space group Fm-3m, 4 atoms in the primitive cell, 12.58 Å³ per atom, 7.86 g/cm³", "Neighbours: Ni has 4 V at 2.54 Å, 4 Ga at 2.54 Å and 6 Ni at 2.93 Å. V has 8 Ni at 2.54 Å and 6 Ga at 2.93 Å. Ga has 8 Ni at 2.54 Å and 6 V at 2.93 Å.", "Formation energy: −0.472 eV per atom, from fcc Ni (space group Fm-3m, antiferromagnetic in the lowest state that our search found in r²SCAN0, unlike the real metal), bcc V (space group Im-3m, ferromagnetic in the lowest state that our search found in r²SCAN0, unlike the real metal) and α-Ga (space group Cmce).", "Magnetism: ferromagnetic, with a net moment of 4.00 μB per formula unit (μ₀M = 0.927 T). The moments within atomic spheres, whose radii are about 0.4 of each atom's shortest bond and so grow with it, are Ni 1.08, V 1.94 μB. r²SCAN gives smaller moments or none. These came from a start with parallel high spins in r²SCAN0, which ended 74 meV per atom below its run from r²SCAN's state, before any atom moved. Opposed spins of that size weren't tried, so they may lie lower.", "A second start, with a U on the open shells, didn't converge in at least one of the states that were compared. So a lower state may have been missed, which can lie 0.2 eV per atom below this one. In a magnetic alloy or element, r²SCAN0 has several states of the d orbitals, and one of lower symmetry may lie below this one. In our tests in HSE06 one did in four of eight such metals, by 0.04 to 0.21 eV per atom.", "r²SCAN had relaxed the crystal to 11.83 Å³ per atom.", "Band gap (r²SCAN0): none, so it is a metal."]}, "run_times": {"this_calculation": ["r²SCAN single point, 16 runs: from 6 s (4 atoms, 9×9×9 k-mesh, light settings) to 27 s (8 atoms, 432 k-points, spin-polarised, light settings) on 4 vCPUs, summing to 3.5 min.", "r²SCAN relaxation, 2 runs (4 atoms, 4 steps): 10 s (9×9×9 k-mesh) and 15 s (16×16×16 k-mesh) on 4 vCPUs (Intel Xeon).", "r²SCAN relaxation, 4 runs (4 atoms, 16×16×16 k-mesh, spin-polarised): from 6 s (4 steps) to 12 s (5 steps) on 16 vCPUs, summing to 34 s.", "r²SCAN0 single point, 2 runs (4 atoms, 8×8×8 k-mesh): 31 s and 5.7 min (spin-polarised) on 16 vCPUs (AMD EPYC).", "r²SCAN0 single point, with its SCF unconverged, 2 runs (4 atoms, 8×8×8 k-mesh, spin-polarised): 14 to 26 s each on 16 vCPUs (AMD EPYC).", "r²SCAN0 relaxation (4 atoms, 8×8×8 k-mesh, spin-polarised, 7 steps): 7.8 min on 16 vCPUs (AMD EPYC).", "Together these used 4.3 vCPU-hours."]}}